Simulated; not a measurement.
{"formula": "Fe2O3", "space_group": "R-3c", "property": "a calculation that gave no result", "of": {"calculation": "a search for hops corrected by DFT", "settings": {"ion": "Fe", "by": "interstitial", "directions": 1}}, "method": {"name": "a search for hops corrected by DFT, for the crystal as relaxed in r²SCAN+U (U = 2.5 eV on Fe)", "program": "UPET 0.3.1, and the DFT code"}, "notes": ["The remaining notes are on the crystal's structure and ground state.", "In our tests on oxides, the gap in r²SCAN with a U missed measured ones by 0.5 eV on average, and was about as often too wide as too narrow.", "r²SCAN+U can choose the wrong magnetic order, or give one to a crystal that really has none."], "structure": {"cell": {"a": 5.048, "c": 13.785}, "sites": [["Fe", "12c", 0, 0, 0.145], ["O", "18e", 0.3055, 0, 0.25]], "relaxed_in": "r²SCAN+U (U = 2.5 eV on Fe)", "starting_structure": "a measured one from the Crystallography Open Database"}, "ground_state": {"method": "r²SCAN+U", "program": "dft", "energy_above_hull_meV_per_atom": 0, "magnetic_order": "antiferromagnetic"}, "notes_on_the_results": {"notes": ["No barrier is given for interstitial Fe, since DFT didn't settle the saddle in 10 steps from the learned potential's structure. The search ran in the learned potential PET-OMat, in a supercell of 80 atoms that repeats every 10.1 Å, with the crystal's lattice held. The interstitial is made by adding Fe³⁺, against a uniform background charge. A real interstitial may take a lower charge than that. As the potential relaxes it, without DFT, the interstitial is at (0.00, 0.00, 0.00), with 6 O at 2.08 Å and 2 Fe at 2.35 Å. Energies are counted from the interstitial's lowest form, and the potential's values, with the same correction for the cell's size, are in brackets. Those values, all of the potential's other figures below and the lengths of the hops come from structures that the potential relaxed and DFT didn't. The hop calculated in r²SCAN+U is one in which 2 atoms move, but not in step, by 2.92 and 2.00 Å, with its saddle at 2.36 eV (2.23). DFT's steps broke off before they had settled the saddle at 2.36 eV, so that energy is only the last step's, and is no result. The potential's own energies, on structures that it relaxed and DFT didn't, give 2.23 eV. Taken as they stand, DFT's give a path in all three directions at 2.36 eV, which includes −0.04 eV for the cell's size, from structures that the potential relaxed and DFT didn't. That figure comes from a run that broke down, so it is no result. For such a defect a potential can be much farther from DFT than for a simple ion in a salt. In the supercell the potential has 2.27 eV for the saddle that limits its own easiest path, and on the same structures, with no atom moved, a second potential, MACE-MPA-0, has 1.63 eV."]}, "run_times": {"this_calculation": ["The learned potential PET-OMat, relaxations and nudged elastic bands for an interstitial's hops, then single points of the smaller cell in MACE-MPA-0 (81 atoms, at least 3 paths, minima and saddles relaxed again with 321 atoms): 17 min on 16 vCPUs (AMD EPYC).", "The learned potential PET-OMat, finite-difference Hessian to precondition DFT's steps, 2 runs (81 atoms): 44 to 78 s each on 4 vCPUs.", "r²SCAN+U single point, 17 runs (81 atoms, 1 k-point, spin-polarised, charged cell): 31 to 61 s each on 4 vCPUs (AMD EPYC), summing to 14 min.", "Together these used 5.7 vCPU-hours."]}}